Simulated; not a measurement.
{"material": "amorphous Ti₀.₉Sm₀.₁O₁.₁₉N₀.₅₁ on monolayer MoS₂", "family": "amorphous insulators on monolayer channels", "design": {"channel": "MoS2", "host": "Ti", "guest": "Sm", "share": 0.1, "nitrogen": 0.3}, "what": "one cell of amorphous Ti₀.₉Sm₀.₁O₁.₁₉N₀.₅₁", "formula": "Sm4Ti35N20O46", "method": "Quenched from the melt with the learned potential PET-MAD, which also gave the vibrations, and relaxed with its cell in r²SCAN (our DFT code). The gap with vibrations is from one snapshot, so its difference from the gap at rest is noisy. A gap is at Γ. It passes over one filled level for every 20 anions, and up to as many empty ones that are spread over fewer than ten atoms. Our DFT code is version 0.2.0, and VASP is version 6.6.1, in our patched build r10. PET-MAD gives forces in two ways, as the gradient of its energy and by a quicker direct prediction, which needn't agree with it. This cell was quenched with the gradient, and the glasses in the method's own check against measurements with the direct forces. The optical permittivity is from r²SCAN in VASP.", "check_against_measurements": {"summary": "This method failed its check, against 20 barriers for holes by photoemission on MoS₂ and WS₂ of one or more layers. A change of insulator was 1.31 eV off (root mean square), where 0.5 was allowed and predicting no change gives 1.28. The values were 1.0 eV off, and the worst, one each of TiO₂ and ZnO, 2.5 eV. Three changes of channel on silica were 0.95 eV off, against 0.57. Six conduction edges by internal photoemission were from 0.4 eV too low to 1.4 eV too high. These figures are from before hydrogen was tethered to the anions in the melt. The channel's gap, which the barrier for electrons subtracts, is unchecked, as are the density, the permittivity and the bonds.", "properties": {}}, "known_limit": "Where our DFT code holds a lanthanide's 4f shell in the core, it uses pslibrary's PAW files with an added f projector. That projector was set by agreement with VASP, so a repeat in VASP isn't wholly independent.", "caveats": ["The learned potential treated Sm as Y. DFT has Sm with its 4f shell in the core, so the edges leave out any 4f levels.", "By our own rule, a cell is partly crystallised if its cations' strongest Bragg peak is over half a perfect crystal's. Glassy ones have 0.15 to 0.4 of it, and some lie between.", "The hybrid's gaps of these glasses can miss those of real films by about 2 eV either way. Silica's is 9.9 eV against a measured 8.9 (Afanas'ev and Stesmans, 2000)."], "quench_ps": 14.7, "partly_crystallised": false, "density_g_cm3": 4.355, "optical_permittivity_zz": 6.591, "gap_ev": {"r2scan": 2.394, "hse06": 3.305, "dielectric_dependent_pbe0": 3.27, "dielectric_dependent_pbe0_with_vibrations": 3.045}, "cations": {"Sm": {"anions_around": 7.25, "median_bond_angstrom": 2.381}, "Ti": {"anions_around": 5.629, "median_bond_angstrom": 1.986}}, "largest_force_left_ev_angstrom": 0.04, "structure_from_learned_potential": {"lattice_angstrom": [[10.744, 0.0, 0.0], [0.0, 10.744, 0.0], [0.0, 0.0, 10.744]], "sites_fractional": [["Ti", 0.7361, 0.0209, 0.6394], ["N", 0.5629, 0.3896, 0.1456], ["Ti", 0.8359, 0.739, 0.4379], ["Ti", 0.9476, 0.4261, 0.3189], ["Sm", 0.1049, 0.6071, 0.7831], ["Ti", 0.7432, 0.4454, 0.1008], ["O", 0.1713, 0.3115, 0.1095], ["Ti", 0.7543, 0.8677, 0.8653], ["Ti", 0.1268, 0.8395, 0.5441], ["O", 0.1933, 0.0925, 0.2024], ["Ti", 0.756, 0.5492, 0.7732], ["O", 0.7502, 0.6241, 0.5348], ["N", 0.454, 0.8246, 0.5634], ["O", 0.8059, 0.0935, 0.4812], ["O", 0.5302, 0.599, 0.5865], ["O", 0.8622, 0.9586, 0.7436], ["O", 0.2988, 0.5405, 0.4993], ["Ti", 0.4404, 0.768, 0.9196], ["N", 0.4311, 0.3286, 0.6491], ["N", 0.1736, 0.6537, 0.1726], ["O", 0.4059, 0.9995, 0.3774], ["Ti", 0.9375, 0.1176, 0.832], ["N", 0.7179, 0.8697, 0.499], ["Sm", 0.9546, 0.6836, 0.1583], ["Ti", 0.8394, 0.1267, 0.0832], ["O", 0.9101, 0.3462, 0.4886], ["Ti", 0.7344, 0.305, 0.8787], ["O", 0.059, 0.8729, 0.1895], ["O", 0.2314, 0.2797, 0.7631], ["N", 0.6227, 0.1304, 0.2932], ["O", 0.2296, 0.7922, 0.4095], ["N", 0.7475, 0.2656, 0.0438], ["Ti", 0.358, 0.6546, 0.6392], ["N", 0.1119, 0.0804, 0.8471], ["Ti", 0.1862, 0.1301, 0.0168], ["N", 0.7316, 0.4759, 0.9262], ["Ti", 0.2729, 0.5738, 0.0377], ["Ti", 0.2588, 0.579, 0.3136], ["Ti", 0.392, 0.8317, 0.3865], ["O", 0.3572, 0.8655, 0.1887], ["O", 0.2305, 0.2712, 0.4794], ["O", 0.0397, 0.7961, 0.8577], ["Ti", 0.0439, 0.0278, 0.262], ["Ti", 0.5164, 0.564, 0.2047], ["O", 0.7575, 0.1708, 0.7384], ["Ti", 0.4527, 0.9613, 0.6795], ["O", 0.1238, 0.497, 0.9546], ["N", 0.9349, 0.4586, 0.1305], ["Ti", 0.3967, 0.3334, 0.1143], ["O", 0.2066, 0.9567, 0.0023], ["O", 0.9198, 0.5872, 0.3473], ["O", 0.0236, 0.2209, 0.317], ["O", 0.6017, 0.8426, 0.9765], ["Ti", 0.9559, 0.1689, 0.4783], ["Ti", 0.1681, 0.133, 0.689], ["O", 0.8196, 0.7977, 0.2751], ["N", 0.0005, 0.1875, 0.6479], ["N", 0.7146, 0.4083, 0.6757], ["O", 0.7822, 0.3584, 0.2804], ["O", 0.4243, 0.6719, 0.3211], ["Ti", 0.9424, 0.3693, 0.662], ["O", 0.4717, 0.686, 0.7847], ["O", 0.9771, 0.7667, 0.5239], ["N", 0.6249, 0.913, 0.733], ["Ti", 0.2166, 0.8231, 0.1153], ["Ti", 0.2694, 0.4019, 0.6054], ["N", 0.3766, 0.2432, 0.2682], ["O", 0.2952, 0.5257, 0.7343], ["O", 0.6064, 0.8971, 0.2337], ["O", 0.8082, 0.0296, 0.9479], ["O", 0.5872, 0.4969, 0.3573], ["Ti", 0.3851, 0.3011, 0.8488], ["N", 0.3398, 0.4843, 0.1985], ["Ti", 0.1718, 0.8843, 0.8299], ["Sm", 0.4185, 0.1786, 0.4715], ["O", 0.9191, 0.5321, 0.7505], ["Ti", 0.7178, 0.9934, 0.3351], ["N", 0.9964, 0.1705, 0.0315], ["Ti", 0.1991, 0.2788, 0.2934], ["O", 0.1225, 0.9598, 0.6617], ["N", 0.6856, 0.6143, 0.1517], ["O", 0.4511, 0.6464, 0.0554], ["Ti", 0.0268, 0.3647, 0.0192], ["O", 0.3777, 0.9162, 0.827], ["O", 0.5618, 0.2647, 0.8432], ["Ti", 0.5931, 0.268, 0.6653], ["O", 0.9265, 0.3062, 0.8482], ["O", 0.8619, 0.0399, 0.2371], ["O", 0.566, 0.0977, 0.6049], ["N", 0.3584, 0.1874, 0.9942], ["Ti", 0.6901, 0.7825, 0.1242], ["O", 0.0918, 0.438, 0.638], ["N", 0.2137, 0.7511, 0.6707], ["Sm", 0.4509, 0.0483, 0.1836], ["O", 0.1284, 0.4413, 0.3284], ["O", 0.328, 0.0753, 0.6309], ["Ti", 0.6269, 0.7671, 0.6148], ["O", 0.739, 0.7218, 0.7659], ["O", 0.0532, 0.0107, 0.4286], ["N", 0.2597, 0.7312, 0.9507], ["Ti", 0.6336, 0.4906, 0.52], ["O", 0.6011, 0.3072, 0.4799], ["O", 0.369, 0.4295, 0.9552], ["Ti", 0.6226, 0.3082, 0.3013], ["O", 0.8266, 0.7869, 0.0177]]}, "structure_after_r2scan": {"lattice_angstrom": [[10.795, -0.064, -0.203], [-0.064, 10.942, -0.138], [-0.203, -0.138, 10.634]], "sites_fractional": [["Ti", 0.7339, 0.0197, 0.6428], ["N", 0.5608, 0.3891, 0.1414], ["Ti", 0.835, 0.7388, 0.4434], ["Ti", 0.9489, 0.4265, 0.3207], ["Sm", 0.1052, 0.6141, 0.7811], ["Ti", 0.7407, 0.4457, 0.104], ["O", 0.1702, 0.3059, 0.1017], ["Ti", 0.7512, 0.8712, 0.8703], ["Ti", 0.1302, 0.8405, 0.5449], ["O", 0.1883, 0.097, 0.2056], ["Ti", 0.7565, 0.5524, 0.7762], ["O", 0.7478, 0.6205, 0.529], ["N", 0.454, 0.8256, 0.5656], ["O", 0.8014, 0.0909, 0.4835], ["O", 0.5316, 0.6024, 0.5877], ["O", 0.86, 0.9627, 0.7541], ["O", 0.2978, 0.54, 0.4989], ["Ti", 0.4401, 0.7648, 0.9243], ["N", 0.4298, 0.3297, 0.6473], ["N", 0.1816, 0.6559, 0.1746], ["O", 0.4224, 0.9937, 0.3676], ["Ti", 0.935, 0.1196, 0.8413], ["N", 0.7216, 0.8657, 0.5094], ["Sm", 0.9582, 0.6785, 0.1597], ["Ti", 0.8325, 0.132, 0.089], ["O", 0.9077, 0.3426, 0.489], ["Ti", 0.7374, 0.3103, 0.8742], ["O", 0.0633, 0.874, 0.1842], ["O", 0.2331, 0.2808, 0.756], ["N", 0.6328, 0.1343, 0.2729], ["O", 0.2322, 0.8044, 0.4092], ["N", 0.7505, 0.2717, 0.0391], ["Ti", 0.3598, 0.6544, 0.6368], ["N", 0.1113, 0.0839, 0.8482], ["Ti", 0.1828, 0.132, 0.0165], ["N", 0.7406, 0.4805, 0.9292], ["Ti", 0.2767, 0.5726, 0.0375], ["Ti", 0.2608, 0.574, 0.3113], ["Ti", 0.394, 0.831, 0.3824], ["O", 0.3607, 0.8559, 0.1832], ["O", 0.2281, 0.2733, 0.4722], ["O", 0.0461, 0.8068, 0.8605], ["Ti", 0.0437, 0.0246, 0.2601], ["Ti", 0.5171, 0.5623, 0.2055], ["O", 0.7645, 0.1735, 0.7428], ["Ti", 0.452, 0.9599, 0.6839], ["O", 0.1178, 0.4991, 0.96], ["N", 0.9341, 0.4525, 0.1342], ["Ti", 0.3918, 0.3317, 0.1146], ["O", 0.2174, 0.9628, 0.0068], ["O", 0.9253, 0.5842, 0.3523], ["O", 0.0187, 0.2206, 0.3128], ["O", 0.5986, 0.8415, 0.9839], ["Ti", 0.9518, 0.1688, 0.4741], ["Ti", 0.166, 0.1315, 0.6894], ["O", 0.8258, 0.7945, 0.2803], ["N", 0.0024, 0.1885, 0.6442], ["N", 0.7073, 0.4107, 0.6793], ["O", 0.7772, 0.3656, 0.2819], ["O", 0.4255, 0.6708, 0.3226], ["Ti", 0.9462, 0.3688, 0.6621], ["O", 0.4726, 0.686, 0.7876], ["O", 0.9803, 0.7644, 0.5302], ["N", 0.6245, 0.9151, 0.7388], ["Ti", 0.2165, 0.8195, 0.1071], ["Ti", 0.2698, 0.4028, 0.6071], ["N", 0.3739, 0.2422, 0.262], ["O", 0.2963, 0.5304, 0.732], ["O", 0.6131, 0.8954, 0.2352], ["O", 0.7921, 0.0307, 0.958], ["O", 0.5738, 0.4869, 0.3595], ["Ti", 0.3862, 0.297, 0.8493], ["N", 0.34, 0.4835, 0.1947], ["Ti", 0.1763, 0.8924, 0.8298], ["Sm", 0.4139, 0.1731, 0.4675], ["O", 0.9167, 0.5292, 0.7465], ["Ti", 0.7192, 0.0034, 0.3307], ["N", 0.988, 0.1662, 0.0273], ["Ti", 0.1937, 0.2754, 0.2914], ["O", 0.1185, 0.96, 0.6641], ["N", 0.6848, 0.6125, 0.1611], ["O", 0.4515, 0.6405, 0.0547], ["Ti", 0.024, 0.3669, 0.0168], ["O", 0.3796, 0.9119, 0.8307], ["O", 0.5635, 0.2681, 0.842], ["Ti", 0.59, 0.2704, 0.6628], ["O", 0.9316, 0.3097, 0.8495], ["O", 0.8627, 0.0356, 0.2359], ["O", 0.5662, 0.0964, 0.6119], ["N", 0.3558, 0.1873, 0.9879], ["Ti", 0.6931, 0.7791, 0.1296], ["O", 0.0926, 0.4354, 0.6365], ["N", 0.2201, 0.7557, 0.6686], ["Sm", 0.4526, 0.0409, 0.1628], ["O", 0.1297, 0.4388, 0.3212], ["O", 0.3247, 0.0713, 0.6335], ["Ti", 0.6267, 0.7679, 0.6169], ["O", 0.7383, 0.7232, 0.7676], ["O", 0.0527, 0.016, 0.4286], ["N", 0.2596, 0.7287, 0.9503], ["Ti", 0.6309, 0.4911, 0.5221], ["O", 0.6004, 0.3017, 0.4785], ["O", 0.3632, 0.4265, 0.9524], ["Ti", 0.6206, 0.3104, 0.2983], ["O", 0.8235, 0.7861, 0.0204]]}, "run_times": ["r²SCAN and HSE06 on the channel in our DFT code, 2 runs (3 to 12 atoms): 8 to 30 s each on 16 vCPUs (AMD EPYC, Intel Xeon).", "melt and quench of the film with PET-MAD, 16 runs (122 atoms): 1,576 to 4,232 s each on 4 vCPUs (AMD EPYC).", "relaxation of the sheet on the film with PET-MAD and D3, 16 runs (158 atoms): 434 to 843 s each on 4 vCPUs (AMD EPYC).", "r²SCAN+rVV10 relaxation of the stack in our DFT code, 16 runs (158 atoms): 72 to 212 s each on 16 vCPUs (AMD EPYC, Intel Xeon).", "melt, quench and vibrations of the glass with PET-MAD, on its energy's gradient, 6 runs (105 atoms): 2,290 to 3,700 s each on 4 vCPUs (AMD EPYC, Intel Xeon).", "r²SCAN relaxation of the glass in our DFT code, 6 runs (105 atoms): 213 to 649 s each on 16 vCPUs (AMD EPYC, Intel Xeon).", "levels of the glass in our DFT code, once with HSE06 and twice with dielectric-dependent PBE0, 6 runs (105 atoms): 326 to 633 s each on 16 vCPUs (AMD EPYC, Intel Xeon)."]}